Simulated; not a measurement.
{"formula": "GdNiSb", "space_group": "F-43m", "property": "phonon spectrum", "method": {"name": "harmonic phonons by finite displacements in r²SCAN", "program": "The DFT code for the forces and phonopy 4.13 for the interpolation, with our own scripts for the force constants and sums", "known_error": "In our tests of r²SCAN on magnetic insulators, mostly with a U, the highest optical frequency at Γ, without any longitudinal shift, was typically 1% from the measured one and at worst 35% (17 crystals), and the entropy, which lacks the spins' part, up to 22% too low (4)."}, "notes": ["The force constants are from frozen waves at 4 distinct wavevectors, on a superlattice that is at least 9 Å across.", "Its magnetic state has less symmetry than its space group, as has any distortion that comes with it, which can split modes, and where it makes two kinds of one named point, the softer is listed.", "On a superlattice under 10 Å across the displacements may be off by 5% or more, since it has few of the long waves on which they rest.", "The sums over the modes are given whether or not the crystal survives to each temperature, and leave out anharmonicity, thermal expansion and the spins' part.", "An instability between the calculated wavevectors could be missed, as could a weak one to a uniform strain.", "The Debye temperature is that of a Debye spectrum with the same mean frequency, and can lie far from the usual one, which rests on the sound waves.", "The dispersion's lines are in the reciprocal axes of the conventional cell, and run from Γ up to the wave that doubles the primitive cell. A point with * is interpolated, which is least sure for the lowest branches, and can make a real mode imaginary. On a superlattice under 10 Å across, a low mode with * can be off by half or more, as one was in our test of HfVGe. The moments make some equivalent directions unlike. Each line is only one of those, and its indices don't say which. Without the LO–TO splitting, its longitudinal modes may be too low at ζ = 0, and any interpolated point is less sure.", "The values leave out spin–orbit coupling.", "The remaining notes are on the crystal's structure and ground state.", "r²SCAN can choose the wrong magnetic order, or give one to a crystal that really has none."], "caution": "Some of these results are doubtful; see the notes after them.", "structure": {"cell": {"a": 6.374}, "sites": [["Gd", "4a", 0, 0, 0], ["Ni", "4c", 0.25, 0.25, 0.25], ["Sb", "4b", 0.5, 0.5, 0.5]], "relaxed_in": "r²SCAN", "starting_structure": "a calculated one from the Materials Project"}, "values": {"has_imaginary_modes": false, "highest_frequency_cm-1": 178, "optical_frequencies_at_gamma_cm-1": [157, 157, 157, 165, 165, 165], "frequencies_at_zone_boundary_cm-1": {"X": [81, 81, 82, 137, 137, 159, 170, 170, 178], "L": [96, 96, 133, 133, 135, 151, 160, 162, 162]}, "dispersion_cm-1": {"(ζ, 0, 0)": {"ζ = 0": [0, 0, 0, 157, 157, 157, 165, 165, 165], "ζ = 1/4*": [30, 30, 63, 152, 154, 154, 164, 167, 167], "ζ = 1/2*": [56, 56, 111, 132, 147, 147, 168, 169, 169], "ζ = 3/4*": [74, 74, 97, 141, 141, 150, 170, 170, 174], "ζ = 1": [81, 81, 82, 137, 137, 159, 170, 170, 178]}, "(ζ, ζ, 0)": {"ζ = 0": [0, 0, 0, 157, 157, 157, 165, 165, 165], "ζ = 1/4*": [42, 57, 78, 149, 150, 154, 162, 165, 170], "ζ = 1/2*": [72, 97, 126, 130, 138, 152, 160, 161, 174], "ζ = 3/4*": [82, 91, 101, 133, 144, 156, 164, 166, 176], "ζ = 1": [81, 81, 82, 137, 137, 159, 170, 170, 178]}, "(ζ, ζ, ζ)": {"ζ = 0": [0, 0, 0, 157, 157, 157, 165, 165, 165], "ζ = 1/8*": [33, 33, 47, 154, 154, 154, 164, 165, 167], "ζ = 1/4*": [63, 63, 89, 148, 148, 151, 163, 163, 169], "ζ = 3/8*": [86, 86, 122, 138, 139, 149, 162, 162, 166], "ζ = 1/2": [96, 96, 133, 133, 135, 151, 160, 162, 162]}}, "density_of_states": {"bin_width_cm-1": 10, "percent_of_modes": [0, 0, 0, 0, 1, 1, 2, 4, 9, 7, 3, 5, 2, 11, 14, 11, 21, 10]}, "mean_frequency_cm-1": 133, "mean_frequency_by_element_cm-1": {"Gd": 120, "Ni": 146, "Sb": 133}, "debye_temperature_of_the_mean_frequency_K": 255, "widest_gap_cm-1": 0, "zero_point_energy_meV_per_atom": 24.7, "vibrational_free_energy_meV_per_atom": {"50 K": 24, "100 K": 20, "200 K": -3, "298 K": -36, "600 K": -184, "1000 K": -439}, "vibrational_entropy_J_per_K_mol_atoms": {"50 K": 3.9, "100 K": 13.5, "200 K": 28.2, "298 K": 37.6, "600 K": 54.7, "1000 K": 67.4}, "isochoric_heat_capacity_J_per_K_mol_atoms": {"50 K": 8.9, "100 K": 18.4, "200 K": 23.0, "298 K": 24.1, "600 K": 24.7, "1000 K": 24.9}, "isochoric_specific_heat_at_298_K_J_per_g_K": 0.214, "mean_on_site_force_constant_N_per_m": {"Gd": 147, "Ni": 76, "Sb": 136}, "rms_displacement_along_one_axis_at_298_K_Å": {"Gd": 0.071, "Ni": 0.087, "Sb": 0.071}, "rms_displacement_along_one_axis_at_0_K_Å": {"Gd": 0.032, "Ni": 0.046, "Sb": 0.034}}, "ground_state": {"method": "r²SCAN", "program": "dft", "energy_above_hull_meV_per_atom": 0, "magnetic_order": "antiferromagnetic"}, "notes_on_the_results": {"notes": ["No Born charges could be had, so the LO–TO splitting is left out near Γ, and the top of each band of modes may be too low. So may the highest frequency, and any gap between the bands may be too wide or not be real.", "The zone's boundary is listed only where a wave doubles the cell. The softest mode there has 59% of its kinetic energy on Gd and 34% on Sb, and moves the atoms mostly across the wavevector. Gd moves furthest.", "The spectrum has no gap wider than 6 cm⁻¹.", "The forces are those of its calculated antiferromagnetic order at 0 K.", "The remaining notes are on the crystal's structure and ground state.", "Learned potentials relaxed some other structures of this formula and put them higher, and DFT didn't calculate them, so one may still be lower.", "Without spin–orbit coupling, a narrow gap in r²SCAN of a compound of Sb, Te, Hg or Tl can be too wide as well as too narrow."]}, "run_times": {"this_property": ["r²SCAN single point (6 atoms, 500 k-points, spin-polarised): 43 s on 4 vCPUs (AMD EPYC).", "r²SCAN single point, 21 runs (spin-polarised): from 35 s (6 atoms, 500 k-points) to 89 s (12 atoms, 250 k-points) on 16 vCPUs (AMD EPYC), summing to 22 min.", "PBEsol+U single point, 3 runs (6 atoms, spin-polarised): from 7 s (64 k-points) to 29 s (864 k-points) on 4 vCPUs (AMD EPYC), summing to 51 s.", "PBEsol+U relaxation (6 atoms, 196 k-points, spin-polarised, 4 steps): 18 s on 4 vCPUs (AMD EPYC).", "PBEsol+U single point with band energies (6 atoms, 864 k-points, bands at 181 k-points, spin-polarised): 19 s on 16 vCPUs (AMD EPYC).", "PBEsol+U single point with band energies (6 atoms, 864 k-points, bands at 15 k-points, spin-polarised): 20 s on 4 vCPUs (AMD EPYC).", "phonopy, phonon spectrum and thermal properties from given force constants (3 atoms): 2 s on 4 vCPUs (AMD EPYC).", "phonopy, phonon density of states from given force constants (3 atoms): 2 s on 4 vCPUs (AMD EPYC).", "phonopy, phonon dispersion from given force constants (3 atoms): 2 s on 4 vCPUs (AMD EPYC).", "Together these used 6.0 vCPU-hours."]}}